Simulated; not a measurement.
{"formula": "Ca2Ir4Ge3As", "space_group": "P-4m2", "property": "plasma frequency and Fermi velocity", "method": {"name": "r²SCAN", "program": "The DFT code and BoltzTraP2 26.3.1", "known_error": "In our tests on 28 metals, its plasma frequencies missed the measured ones by 13% in the median and were mostly too high, most of all in the magnets Fe and FeSn, at 1.7 and 2.6 times the measured."}, "notes": ["BoltzTraP2 interpolated the bands from 288 irreducible k-points. The sums over the Fermi surface are at 300 K, without spin–orbit coupling. The plasma frequency is Drude's, unscreened. All electrons are taken to have one mean free path λ, which isn't calculated. Correlations that make electrons heavier are left out."], "structure": {"cell": {"a": 4.253, "c": 9.962}, "sites": [["Ca", "2g", 0, 0.5, 0.2512], ["Ir", "1a", 0, 0, 0], ["Ir", "1b", 0.5, 0.5, 0], ["Ir", "2g", 0, 0.5, 0.6241], ["Ge", "1c", 0.5, 0.5, 0.5], ["Ge", "2g", 0, 0.5, 0.8704], ["As", "1d", 0, 0, 0.5]], "relaxed_in": "r²SCAN", "starting_structure": "a calculated one from the Alexandria database"}, "values": {"plasma_frequency_eV": 3.8, "rms_fermi_velocity_1e5_m_per_s": 4.92, "resistivity_times_mean_free_path_1e-16_ohm_m2": 18.2, "lowest_plasma_frequency_eV": 2.2, "highest_plasma_frequency_eV": 4.38, "resistivity_times_mean_free_path_along_best_axis_1e-16_ohm_m2": 14.1, "resistivity_times_mean_free_path_along_worst_axis_1e-16_ohm_m2": 43.8}, "ground_state": {"method": "r²SCAN", "program": "dft", "energy_above_hull_meV_per_atom": 49, "magnetic_order": "none"}, "notes_on_the_results": {"notes": ["The plasma frequency is 4.38 eV in the ab plane and 2.20 along c, with a root mean square of 3.80. On their own k-mesh, these sums have 0.41 states per eV and atom at the Fermi level.", "The resistivity times λ is 14.1 × 10⁻¹⁶ Ω m² in the ab plane and 43.8 along c, with a harmonic mean of 18.2."]}, "run_times": {"this_property": ["r²SCAN single point with band energies (10 atoms, 256 k-points, bands at 50 k-points): 25 s on 4 vCPUs (AMD EPYC).", "r²SCAN single point with band energies, 4 runs (10 atoms, 256 k-points): from 18 s (bands at 288 k-points) to 32 s (bands at 320 k-points) on 16 vCPUs (AMD EPYC), summing to 1.7 min.", "BoltzTraP2, band interpolation and Boltzmann transport, 3 runs (10 atoms): from 5 s (7 bands, 50 irreducible k-points) to 8 s (9 bands, 288 irreducible k-points) on 4 vCPUs (AMD EPYC), summing to 20 s.", "Together these used 30 vCPU-minutes."]}}